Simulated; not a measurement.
{"material": "amorphous SiO₂/largely crystalline HfO₂ with an oxide layer of 75% Pb and 25% V", "family": "dipole layers between amorphous silica and largely crystalline hafnia", "design": {"dopant": "Pb", "codopant": "V", "share": 25}, "added_cations_1e14_per_cm2": {"Pb": 5.44, "V": 1.81}, "method": "Learned potentials made this structure. NEP89 quenched the two films, and PET-MAD relaxed them, and then, with every mass set to 25 u, melted the middle of the stack at 5000 K, held it at 3200 K for 4.5 ps, cooled it to 1400 K in 9 ps and then to 100 K, and relaxed it. r²SCAN at 500 eV (PAW, Γ point, dipole correction) then relaxed it for up to 12 steps, towards 0.12 eV/Å. Atoms tagged 0 stayed where the potentials put them, and those tagged 2 moved as one body. The undoped stacks' and crystalline oxides' values were calculated beforehand in the DFT code, with the same PAW files. A threshold shift is the vacuum step of a blank, which is the same stack with a layer of HfO₂, less this stack's.", "check_against_measurements": "This method missed its check: for six elements, differences between mean shifts were 0.32 V off, where 0.25 was allowed and predicting no change gives 0.44. That supports a large change's direction, and not its size. The other quantities are unchecked. No measured shift was compared for Pb. No measured shift was compared for V.", "limits": "There is no silicon channel, gate metal or fixed charge, and the layer was put at the interface by hand. The potentials have no explicit long-range electrostatics. PET-MAD's energies favour large dipoles more than r²SCAN's do, so it probably exaggerates differences between layers. The slab's free faces can set its gap. The melt's height is fixed by an assumed volume for each oxide, which the added thickness mostly repeats.", "note": "This is one small glass. Its step scatters from glass to glass by 0.6 to 1.2 V, depending on the layer, so only the mean of many is a prediction. A state's shares are as the DFT code divides it among the atoms, and another division would give other shares.", "zero_of_the_shifts": "The blank only adds HfO₂ to HfO₂, which should shift nothing, yet its vacuum step lies 0.26 ± 0.05 V from that of the stack with no layer, for an unknown cause. So the zero of these shifts is unsure by about that much, and those from the blank were mostly more negative than the measured ones.", "threshold_shift_of_all_cells_V": {"mean": -0.784, "standard_error": 0.07, "cells": 127, "mean_from_the_stack_with_no_layer": -0.523}, "r2SCAN": {"vacuum_step_hafnia_less_silica_eV": -1.979, "slab_gap_eV": 2.118, "highest_filled_state_shares": {"Si": 0.03, "O": 0.92, "Hf": 0.0, "V": 0.0, "Pb": 0.06}, "lowest_empty_state_shares": {"Si": 0.0, "O": 0.26, "Hf": 0.04, "V": 0.69, "Pb": 0.01}, "threshold_shift_V": 0.732, "largest_force_left_eV_per_angstrom": 0.068, "dopants": {"Pb": {"effective_coordination_number": 3.16, "oxygen_bond_angstrom": 2.318, "share_of_its_oxygens_on_Si": 0.38, "share_of_its_oxygens_on_Hf": 0.69}, "V": {"effective_coordination_number": 3.9, "oxygen_bond_angstrom": 1.728, "share_of_its_oxygens_on_Si": 0.12, "share_of_its_oxygens_on_Hf": 0.88}}, "Si_O_Si_bridges": 42, "oxygens_on_one_Si": 12, "O_O_bonds": 0}, "structure_from_the_learned_potentials": {"cell_angstrom": [10.5, 10.5, 30.0], "elements": "Si O O O O O O Si O Si O O Si O Si Si O O O O O O O Si O Si Si Si O Si O O Si O Si O O O Si Si O O O O O O Si Si O O O O O O Si Si O O O O O Si Si O O O O Si O Si O Si Hf O O Hf O O Hf Hf Hf O O Hf O O Hf O O O O O O Hf Hf O O Hf O O O O O O O O Hf O O Hf O O Hf Hf O O Hf O O O O O O Hf O Hf O O O Hf O O O Hf Hf Hf Hf O O O O O Hf Hf O V O Pb O Pb O O O V O Pb Pb Pb Pb O O O O", "tags": "1110101010101110100110010101011000111110100101100001110011010011010000012111122211122211212122121112111211122212212212112221211112122121212122221111111111111111111", "positions_angstrom": [[3.946, 3.676, 15.924], [3.159, 9.785, 11.367], [1.642, 6.38, 14.236], [4.388, 4.452, 6.363], [1.569, 9.432, 15.565], [7.135, 4.186, 6.296], [3.482, 5.267, 15.71], [8.097, 5.47, 6.671], [5.239, 3.63, 12.164], [2.338, 1.19, 6.107], [6.365, 1.287, 10.121], [5.652, 2.505, 7.74], [5.777, 7.826, 9.895], [6.974, 6.74, 10.098], [5.717, 6.831, 13.651], [0.326, 8.301, 8.732], [8.408, 0.234, 11.417], [5.387, 7.601, 8.34], [7.51, 8.94, 7.274], [7.673, 3.552, 13.324], [4.138, 6.627, 13.457], [2.685, 3.723, 8.075], [7.8, 0.941, 7.864], [3.802, 3.292, 12.844], [9.202, 10.196, 5.718], [6.747, 4.298, 12.244], [0.176, 9.542, 6.05], [1.938, 5.889, 15.779], [9.549, 5.746, 5.97], [2.584, 0.824, 11.257], [5.956, 8.396, 13.313], [5.148, 8.707, 6.078], [6.307, 1.23, 8.512], [0.181, 9.492, 7.664], [2.855, 8.279, 10.767], [4.55, 7.942, 17.271], [9.709, 8.37, 9.856], [4.32, 7.594, 10.579], [7.287, 5.297, 9.419], [5.132, 10.328, 6.335], [2.801, 3.106, 16.926], [1.743, 5.409, 6.135], [5.978, 4.854, 8.576], [9.82, 0.755, 16.24], [0.517, 6.892, 7.942], [3.183, 1.532, 9.901], [2.676, 6.182, 12.981], [0.481, 6.482, 6.368], [0.49, 7.967, 5.582], [2.345, 2.781, 5.649], [3.814, 0.568, 5.789], [6.371, 9.218, 10.464], [2.153, 7.22, 11.838], [2.784, 4.576, 12.619], [2.765, 4.144, 6.505], [6.256, 7.944, 7.01], [7.47, 4.32, 10.736], [6.044, 0.332, 12.637], [8.501, 5.274, 8.246], [3.126, 1.903, 12.372], [6.557, 0.323, 5.672], [7.849, 10.387, 6.603], [6.821, 0.109, 11.18], [1.824, 8.442, 9.535], [1.267, 0.123, 5.477], [0.902, 2.768, 9.558], [5.297, 0.058, 7.96], [2.272, 2.344, 8.82], [1.971, 1.234, 7.69], [5.749, 4.013, 7.186], [7.004, 6.656, 6.391], [5.505, 9.862, 13.839], [9.99, 2.156, 24.087], [1.27, 0.796, 17.764], [6.876, 6.211, 18.003], [2.723, 7.278, 18.858], [7.146, 0.145, 20.663], [3.593, 3.905, 24.514], [2.15, 7.403, 22.992], [4.741, 5.653, 24.08], [0.517, 2.396, 16.663], [8.891, 1.864, 19.195], [7.134, 7.388, 20.766], [9.989, 5.655, 24.096], [5.99, 5.654, 22.495], [6.032, 0.403, 24.462], [0.035, 2.357, 20.537], [1.476, 5.709, 19.02], [8.841, 7.406, 24.523], [0.857, 4.679, 16.039], [8.844, 0.412, 24.522], [2.033, 0.264, 20.756], [8.842, 3.904, 24.518], [4.739, 9.151, 24.086], [0.442, 9.27, 20.463], [0.74, 9.148, 22.511], [3.578, 2.318, 19.419], [0.124, 5.671, 20.45], [1.959, 7.035, 16.868], [0.784, 3.907, 24.46], [9.351, 9.646, 18.814], [9.76, 7.549, 20.348], [9.454, 3.98, 20.821], [3.268, 9.152, 22.698], [1.81, 7.492, 20.817], [1.564, 9.019, 18.676], [5.268, 6.09, 16.884], [8.52, 2.156, 22.698], [0.784, 0.405, 24.46], [7.406, 7.405, 22.989], [6.951, 0.744, 17.925], [3.592, 7.403, 24.513], [9.991, 9.155, 24.098], [8.448, 7.491, 18.745], [8.519, 9.157, 22.711], [3.264, 5.654, 22.697], [5.524, 9.716, 17.259], [0.747, 2.154, 22.505], [1.693, 3.864, 20.838], [0.678, 3.054, 18.615], [0.738, 5.658, 22.509], [3.271, 2.152, 22.704], [6.033, 3.91, 24.461], [2.543, 3.909, 18.904], [3.593, 0.401, 24.517], [5.8, 8.9, 20.417], [9.948, 0.447, 20.918], [4.426, 7.46, 20.136], [3.912, 5.443, 18.435], [7.407, 0.406, 22.994], [4.595, 10.013, 19.155], [8.518, 5.656, 22.708], [6.032, 7.4, 24.456], [0.134, 9.63, 17.06], [7.404, 3.907, 22.989], [2.9, 0.565, 18.979], [4.739, 2.154, 24.093], [1.803, 1.507, 15.122], [5.993, 2.16, 22.51], [4.06, 3.026, 14.451], [0.783, 7.406, 24.47], [5.993, 9.15, 22.504], [2.155, 3.903, 22.988], [2.156, 0.402, 22.99], [9.455, 7.908, 17.01], [8.052, 0.392, 19.189], [9.295, 5.619, 18.737], [7.427, 2.3, 15.184], [6.159, 6.537, 15.17], [9.311, 5.68, 15.849], [3.883, 10.124, 14.099], [9.062, 3.397, 16.492], [6.847, 8.841, 18.622], [2.731, 0.127, 15.346], [6.118, 10.081, 15.336], [7.929, 3.859, 18.502], [10.001, 2.363, 11.086], [9.99, 9.193, 11.824], [5.612, 5.561, 20.243], [0.968, 0.627, 11.44], [6.549, 5.869, 12.666], [5.432, 3.916, 16.525], [3.74, 0.257, 16.808]]}, "structure_after_r2SCAN": {"cell_angstrom": [10.5, 10.5, 30.0], "elements": "Si O O O O O O Si O Si O O Si O Si Si O O O O O O O Si O Si Si Si O Si O O Si O Si O O O Si Si O O O O O O Si Si O O O O O O Si Si O O O O O Si Si O O O O Si O Si O Si Hf O O Hf O O Hf Hf Hf O O Hf O O Hf O O O O O O Hf Hf O O Hf O O O O O O O O Hf O O Hf O O Hf Hf O O Hf O O O O O O Hf O Hf O O O Hf O O O Hf Hf Hf Hf O O O O O Hf Hf O V O Pb O Pb O O O V O Pb Pb Pb Pb O O O O", "tags": "1110101010101110100110010101011000111110100101100001110011010011010000012111122211122211212122121112111211122212212212112221211112122121212122221111111111111111111", "positions_angstrom": [[4.078, 3.574, 15.791], [3.192, 9.735, 11.313], [1.724, 6.25, 14.108], [4.388, 4.452, 6.363], [1.668, 9.305, 15.367], [7.135, 4.186, 6.296], [3.592, 5.154, 15.569], [8.097, 5.47, 6.671], [5.327, 3.532, 12.03], [2.338, 1.19, 6.107], [6.407, 1.286, 10.116], [5.652, 2.505, 7.74], [5.815, 7.812, 9.879], [6.994, 6.713, 10.091], [5.796, 6.747, 13.525], [0.326, 8.301, 8.732], [8.492, 0.214, 11.355], [5.387, 7.601, 8.34], [7.51, 8.94, 7.274], [7.762, 3.44, 13.217], [4.216, 6.548, 13.344], [2.685, 3.723, 8.075], [7.8, 0.941, 7.864], [3.905, 3.201, 12.732], [9.202, 10.196, 5.718], [6.826, 4.194, 12.152], [0.176, 9.542, 6.05], [2.046, 5.762, 15.637], [9.549, 5.746, 5.97], [2.624, 0.768, 11.2], [6.043, 8.306, 13.166], [5.148, 8.707, 6.078], [6.307, 1.23, 8.512], [0.181, 9.492, 7.664], [2.888, 8.235, 10.711], [4.641, 7.834, 17.127], [9.728, 8.359, 9.87], [4.367, 7.574, 10.57], [7.304, 5.278, 9.399], [5.132, 10.328, 6.335], [2.928, 2.982, 16.766], [1.743, 5.409, 6.135], [5.978, 4.854, 8.576], [9.931, 0.624, 16.01], [0.517, 6.892, 7.942], [3.205, 1.517, 9.864], [2.762, 6.088, 12.855], [0.481, 6.482, 6.368], [0.49, 7.967, 5.582], [2.345, 2.781, 5.649], [3.814, 0.568, 5.789], [6.432, 9.209, 10.409], [2.201, 7.13, 11.742], [2.889, 4.484, 12.501], [2.765, 4.144, 6.505], [6.256, 7.944, 7.01], [7.548, 4.256, 10.66], [6.158, 0.284, 12.586], [8.501, 5.274, 8.246], [3.205, 1.813, 12.32], [6.557, 0.323, 5.672], [7.849, 10.387, 6.603], [6.908, 0.087, 11.119], [1.84, 8.437, 9.501], [1.267, 0.123, 5.477], [0.918, 2.768, 9.579], [5.297, 0.058, 7.96], [2.272, 2.344, 8.82], [1.971, 1.234, 7.69], [5.749, 4.013, 7.186], [7.004, 6.656, 6.391], [5.606, 9.762, 13.722], [10.073, 2.03, 23.889], [1.36, 0.671, 17.558], [6.97, 6.118, 17.857], [2.818, 7.159, 18.692], [7.246, 0.016, 20.476], [3.675, 3.779, 24.316], [2.233, 7.278, 22.794], [4.824, 5.528, 23.882], [0.617, 2.271, 16.466], [8.97, 1.733, 19.008], [7.234, 7.263, 20.579], [10.071, 5.53, 23.897], [6.073, 5.528, 22.297], [6.115, 0.277, 24.263], [0.123, 2.216, 20.337], [1.57, 5.584, 18.854], [8.923, 7.281, 24.324], [0.978, 4.544, 15.896], [8.927, 0.286, 24.324], [2.115, 0.149, 20.561], [8.924, 3.778, 24.319], [4.822, 9.025, 23.887], [0.537, 9.146, 20.268], [0.823, 9.023, 22.312], [3.654, 2.189, 19.253], [0.189, 5.518, 20.251], [2.057, 6.916, 16.718], [0.866, 3.781, 24.262], [9.454, 9.527, 18.612], [9.866, 7.418, 20.148], [9.526, 3.831, 20.625], [3.351, 9.026, 22.5], [1.919, 7.394, 20.628], [1.666, 8.91, 18.483], [5.373, 5.99, 16.737], [8.602, 2.031, 22.5], [0.867, 0.28, 24.262], [7.488, 7.28, 22.79], [7.038, 0.642, 17.748], [3.675, 7.278, 24.314], [10.074, 9.029, 23.899], [8.564, 7.368, 18.546], [8.601, 9.032, 22.513], [3.347, 5.528, 22.498], [5.612, 9.598, 17.11], [0.83, 2.029, 22.306], [1.766, 3.736, 20.647], [0.77, 2.925, 18.421], [0.821, 5.533, 22.31], [3.354, 2.027, 22.505], [6.116, 3.785, 24.262], [2.633, 3.784, 18.723], [3.676, 0.276, 24.318], [5.903, 8.768, 20.233], [10.034, 0.311, 20.715], [4.543, 7.325, 19.96], [3.999, 5.322, 18.276], [7.489, 0.281, 22.796], [4.698, 9.904, 19.002], [8.6, 5.531, 22.509], [6.115, 7.274, 24.258], [0.234, 9.507, 16.855], [7.486, 3.781, 22.79], [2.994, 0.442, 18.789], [4.822, 2.028, 23.894], [1.91, 1.406, 14.931], [6.076, 2.034, 22.312], [4.218, 2.934, 14.324], [0.865, 7.28, 24.272], [6.076, 9.024, 22.305], [2.237, 3.778, 22.789], [2.238, 0.277, 22.791], [9.563, 7.772, 16.809], [8.142, 0.255, 18.996], [9.385, 5.486, 18.538], [7.537, 2.121, 15.012], [6.25, 6.478, 15.044], [9.426, 5.55, 15.644], [3.988, 10.022, 13.969], [9.179, 3.263, 16.291], [6.968, 8.738, 18.442], [2.82, 0.018, 15.192], [6.237, 9.954, 15.208], [8.0, 3.709, 18.267], [10.029, 2.319, 11.093], [10.07, 9.192, 11.819], [5.739, 5.429, 20.037], [1.013, 0.59, 11.403], [6.634, 5.756, 12.587], [5.557, 3.826, 16.404], [3.837, 0.145, 16.646]]}, "run_times": ["melt and quench of 2 cells with the learned potential PET-MAD, 64 runs (163 atoms): 3,244 to 5,828 s each on 4 vCPUs (AMD EPYC, Intel Xeon).", "r²SCAN relaxation, 127 runs (163 atoms): 108 to 819 s each on 16 vCPUs (AMD EPYC, Intel Xeon).", "HSE06 single point, 4 runs (163 atoms): 756 to 891 s each on 16 vCPUs (AMD EPYC)."]}